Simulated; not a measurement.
{"formula": "ThMn2", "space_group": "P6_3/mmc", "property": "Bader charges", "method": {"name": "r²SCAN, with Bader's analysis of the density", "program": "our DFT code", "known_error": "In our tests on over 100 crystals, our DFT code's and VASP's mean charges of an element differed by 0.01 e in the median, and by about 0.3 e at most, in perchlorates, where our DFT code's match a calculation with all the electrons."}, "notes": ["A Bader charge is not an oxidation state: in a salt it's usually smaller, and in an alloy it also counts how the atoms share the space.", "Our own script averages the atoms' charges, and gives any maximum of the density on a bond between two like atoms of a non-metal or metalloid to those atoms.", "Electrons between the atoms, as in an electride, count as an atom's unless the density has a maximum there.", "The values leave out spin–orbit coupling.", "The remaining notes are on the crystal's structure and ground state.", "A non-collinear magnetic order, of which none was calculated, may be lower.", "r²SCAN can give a metal moments that are too large, or that the real one lacks, and can choose the wrong order.", "r²SCAN's large moments on Mn made several metals' volumes over 5% too large in our tests."], "caution": "The crystal's structure or ground state is in some doubt; see the notes after the results.", "values": {"mean_charges_e": {"Th": 0.84, "Mn": -0.42}, "mean_basin_volumes_Å3": {"Th": 25.5, "Mn": 17.9}}, "structure": {"cell": {"a": 5.569, "c": 9.137}, "sites": [["Th", "4f", "1/3", "2/3", 0.0636], ["Mn", "2a", 0, 0, 0], ["Mn", "6h", 0.8334, 0.6668, 0.25]], "relaxed_in": "r²SCAN", "starting_structure": "a calculated one from the Materials Project"}, "ground_state": {"method": "r²SCAN", "program": "our DFT code", "energy_above_hull_meV_per_atom": 8, "magnetic_order": "ferrimagnetic"}, "notes_on_the_results": {"notes": ["The remaining notes are on the crystal's structure and ground state.", "In its magnetic order, a distortion strains the crystal by up to 0.6% and shifts atoms by up to 0.05 Å, which is averaged out in the structure that is given."]}, "run_times": {"this_property": ["Our DFT code, r²SCAN single point with Bader charges (12 atoms, 360 k-points, spin-polarised): 39 s on 16 vCPUs (AMD EPYC)."]}}